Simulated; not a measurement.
{"formula": "PbTiO3", "space_group": "P2_1/m", "property": "lattice thermal conductivity", "of": {"temperature_K": 300}, "method": {"name": "the phonons' Boltzmann equation with three-phonon, four-phonon and isotope scattering, and wave-like tunnelling between branches, on forces from r²SCAN", "program": "The DFT code, phono3py 4.13 and FourPhonon 1.3, with our own scripts for the force constants", "known_error": "In our test of r²SCAN near 300 K on 7 crystals with such strongly damped phonons, it was typically a factor of 1.4 from the measured value, and mostly too low."}, "notes": ["The crystal is taken as perfectly ordered, and any mixing of its elements on one kind of site, as in a solid solution, would usually lower the conductivity, and greatly if their masses differ widely.", "The conductivity is a mean over directions, for the perfect lattice as it is at 0 K, whether or not that survives to this temperature.", "The force constants were fitted to the forces in 142 randomly displaced supercells, with Born charges found by perturbation theory with r²SCAN.", "The strongest bonds set the cubic forces' share, which says little of a loosely held atom.", "The carriers' medians are weighted by the heat that each mode carries, and that of the free path needn't be the product of the other two. These medians follow whichever modes still carry the heat, so more scattering can raise them.", "The carriers' speed along a direction is only its part that way, and the figures that name no direction are of the mean.", "Branches are counted from the lowest at each wavevector.", "The phonons' mesh has 819 wavevectors, and a listed mode's share of the heat is that of all its equivalent wavevectors together. The modes nearest Γ also stand for the longer waves that the mesh misses, so their shares, and those of the lowest frequencies, depend on the mesh. The four-phonon rates are sampled at random, so the lifetime and share of a mode that is scattered mostly that way can be far off.", "Tunnelling between branches is in the conductivity, and is left out of the shares of the heat and of the medians.", "The grains' walls are taken to scatter every phonon. The values by axis within one grain have the bulk crystal's tunnelling.", "Wavevectors q are in the reciprocal axes of the conventional cell.", "The vibrations are calculated without spin–orbit coupling, which can shift them with such heavy atoms.", "The remaining notes are on the crystal's structure and ground state.", "In a wide-gap oxide of Ti, V, Nb, Ta, Mo or W, the gap in r²SCAN is typically 0 to 15% below the measured edge of absorption, by our tests.", "With spin–orbit coupling a gap in r²SCAN is usually too narrow, so it needn't be nearer the real one than the gap without."], "caution": "Some of these results are doubtful; see the notes after them.", "structure": {"cell": {"a": 6.2, "b": 3.839, "c": 6.677, "beta": 106.03}, "sites": [["Pb", "2e", 0.0757, 0.25, 0.2832], ["Ti", "2e", 0.4552, 0.25, 0.8094], ["O", "2e", 0.1678, 0.25, 0.6315], ["O", "2e", 0.5461, 0.25, 0.1196], ["O", "2e", 0.6721, 0.25, 0.687]], "relaxed_in": "r²SCAN", "starting_structure": "a calculated one from the Alexandria database"}, "values": {"conductivity_W_per_m_K": 2.5, "conductivity_by_axis_W_per_m_K": {"a": 2.1, "b": 3.9, "c": 1.5}, "isotopically_pure_conductivity_W_per_m_K": 2.5, "conductivity_in_100_nm_grains_W_per_m_K": 2.1, "conductivity_by_axis_within_one_100_nm_grain_W_per_m_K": {"a": 1.8, "b": 3.3, "c": 1.2}, "frequency_below_which_heat_is_carried_in_100_nm_grains_cm-1": {"50%": 74, "90%": 490}, "percent_of_heat_by_the_lowest_three_branches_in_100_nm_grains": 42, "lattice_thermal_diffusivity_mm2_per_s": 1.2, "isochoric_heat_capacity_MJ_per_m3_K": 2.15, "heat_carriers": {"median_free_path_nm": 5.4, "median_speed_km_per_s": 2.3, "median_lifetime_ps": 4.3, "percent_of_heat_capacity_that_carries_half_the_heat": 3.3}, "heat_carriers_along_the_best_direction": {"median_speed_km_per_s": 1.9, "median_lifetime_ps": 2.6, "percent_of_heat_capacity_that_carries_half_the_heat": 3.3}, "heat_carriers_along_the_worst_direction": {"median_speed_km_per_s": 1.4, "median_lifetime_ps": 7.8, "percent_of_heat_capacity_that_carries_half_the_heat": 0.46}, "frequency_below_which_heat_is_carried_cm-1": {"50%": 53, "90%": 392}, "percent_of_heat_by_frequency_cm-1": {"0 to 100": 64, "100 to 200": 11, "200 to 300": 8, "300 to 400": 7, "400 to 500": 2, "500 to 600": 3, "over 600": 5}, "percent_of_heat_by_branch": {"1": 24, "2": 14, "3": 15, "4": 4, "5": 5, "6": 2, "7 to 30": 37}, "modes_that_carry_the_most_heat": [{"branch": 1, "at": "q = (0, 1/13, 0)", "equivalent_wavevectors": 2, "frequency_cm-1": 18, "speed_km_per_s": 2.6, "lifetime_ps": 100, "percent_of_heat": 4.3}, {"branch": 3, "at": "q = (1/9, 0, 0)", "equivalent_wavevectors": 2, "frequency_cm-1": 25, "speed_km_per_s": 4.0, "lifetime_ps": 30, "percent_of_heat": 2.5}, {"branch": 1, "at": "q = (1/9, 0, −1/7)", "equivalent_wavevectors": 2, "frequency_cm-1": 14, "speed_km_per_s": 2.4, "lifetime_ps": 63, "percent_of_heat": 2.1}, {"branch": 3, "at": "q = (0, 0, 1/7)", "equivalent_wavevectors": 2, "frequency_cm-1": 23, "speed_km_per_s": 3.2, "lifetime_ps": 30, "percent_of_heat": 1.9}, {"branch": 1, "at": "q = (1/9, 1/13, 0)", "equivalent_wavevectors": 4, "frequency_cm-1": 20, "speed_km_per_s": 2.3, "lifetime_ps": 38, "percent_of_heat": 1.9}, {"branch": 2, "at": "q = (1/9, 1/13, 0)", "equivalent_wavevectors": 4, "frequency_cm-1": 23, "speed_km_per_s": 2.4, "lifetime_ps": 30, "percent_of_heat": 1.7}, {"branch": 1, "at": "q = (1/9, 0, 0)", "equivalent_wavevectors": 2, "frequency_cm-1": 13, "speed_km_per_s": 2.4, "lifetime_ps": 53, "percent_of_heat": 1.6}, {"branch": 3, "at": "q = (1/9, 0, −1/7)", "equivalent_wavevectors": 2, "frequency_cm-1": 26, "speed_km_per_s": 3.7, "lifetime_ps": 18, "percent_of_heat": 1.4}], "heat_capacity_weighted_anharmonic_linewidth_percent_of_frequency": 4.8, "cubic_forces_at_classical_thermal_displacements_percent_of_harmonic": 15, "four_phonon_percent_of_heat_carrying_phonons_scattering": 17, "tunnelling_percent_of_conductivity": 16}, "measured": ["Measured on PbTiO3 (P4mm): thermal conductivity 2 W/(m K) (single crystal).", "Measured on PbTiO3 (P4mm): thermal conductivity 5.03 W/(m K) (300 K)."], "ground_state": {"method": "r²SCAN", "program": "dft", "energy_above_hull_meV_per_atom": 19, "magnetic_order": "none"}, "notes_on_the_results": {"notes": ["The conductivity would be 19% higher without four-phonon scattering, and 1% lower in the relaxation-time approximation.", "Our own correction for the longest sound waves, which phono3py's mesh samples poorly, gives 10% of the conductivity.", "Tunnelling isn't calculated again for the mean values without four-phonon scattering, with one isotope of each element and in grains, but is held at 0.41 W/(m K).", "By the fitted force constants, the lowest optical mode at Γ is 45 cm⁻¹, moving the atoms mostly along a, with 94% of its kinetic energy on Pb; and the lowest mode of the waves that double the cell, at q = (0, 0, 1/2), is 27 cm⁻¹, moving the atoms mostly along a, with 80% of its kinetic energy on Pb and 12% on O. Under 40 cm⁻¹ the fit can be off by tens of cm⁻¹, and can hide a weak instability.", "At 300 K its phonons are strongly damped. Heat then also shifts their frequencies, which is left out, and can change the value by a third or more.", "A separate calculation of its harmonic spectrum, by frozen waves, found no imaginary mode at its own wavevectors.", "The remaining notes are on the crystal's structure and ground state.", "The crystal lies 19 meV per atom above another structure of this formula, a measured one (COD 2107521) in space group P4mm."]}, "run_times": {"this_property": ["Drawing of randomly displaced supercells: 1 s on 4 vCPUs (Intel Xeon).", "r²SCAN single point, 110 runs: from 15 s (30 atoms, 2×2×2 k-mesh) to 38 s (40 atoms, 2×2×2 k-mesh) on 4 vCPUs (AMD EPYC), summing to 41 min.", "r²SCAN single point, 36 runs (50 atoms): from 10 s (2×2×2 k-mesh) to 29 s (8 k-points) on 16 vCPUs, summing to 8.2 min.", "r²SCAN DFPT permittivity and Born charges with their ground state (10 atoms, 60 k-points, further k-points of its own for the field's response): 9 s on 16 vCPUs (AMD EPYC).", "phono3py and FourPhonon, phonon Boltzmann transport with three-phonon scattering and randomly sampled four-phonon processes, after a fit of force constants to given forces (10 atoms, 819 three-phonon q-points): 4.3 min on 16 vCPUs (AMD EPYC).", "Together these used 6.1 vCPU-hours."]}}